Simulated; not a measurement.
{"formula": "AgCuGa2Se4", "space_group": "I-4", "property": "point defect", "of": {"defect": "Ni on Cu's site"}, "method": {"name": "HSE06 supercell at one k-point, with the atoms held where r²SCAN left them after a search in PBEsol, and corrected for its size", "program": "VASP 6.6.1, with our DFT code for the band gap and the permittivities, and pydefect 0.10.1 for the correction", "known_error": "Twelve levels of V to Ni in five semiconductors, none an oxide or halide, lay 0.2 eV too near the valence band on average and up to 0.75."}, "notes": ["Charges from +3 to −1 were calculated, in a supercell of 48 atoms whose images lie 10.7 Å apart. There, at one mean-value k-point, away from Γ, VASP relaxed 23 defect structures with PBEsol, and then, with r²SCAN, the best at each charge that the defect held. A relaxation stops, often at its first step in the second functional, once it is predicted to gain under 4 meV more in the first or 8 meV in the second, and that gain is counted. One that runs out of steps may have up to 50 meV left. The size correction (after Kumagai and Oba) uses a static permittivity of 11.4 to 11.9 by axis.", "VASP then ran HSE06 on four of the defect's structures and on the perfect cell, with the atoms held. Those are the states that were stable in r²SCAN or might become so, with any other spin that lay lowest in PBEsol but that neither of the two could hold, and the hybrid hasn't tested any other charge. The valence-band top is the perfect cell's highest level, moved by r²SCAN's step from its k-point to the true top, and the gap of 1.3 eV is HSE06's by our DFT code.", "Where Ni has a partly filled d or f shell, its levels are less sure, since its structures and spins come from semilocal functionals, and a hybrid too can misplace such a shell.", "Only the nearest neighbours are listed, so longer bonds may be left out.", "The remaining notes are on the crystal's structure and ground state.", "r²SCAN puts Cu's and Ag's filled d levels too high, so such a compound's gap is typically 0.6 to 1.1 eV too narrow, and can close."], "structure": {"cell": {"a": 5.785, "c": 11.144}, "sites": [["Ag", "2a", 0, 0, 0], ["Cu", "2c", 0, 0.5, 0.25], ["Ga", "2b", 0, 0, 0.5], ["Ga", "2d", 0, 0.5, 0.75], ["Se", "8g", 0.2352, 0.2361, 0.3682]], "relaxed_in": "r²SCAN", "starting_structure": "a calculated one from the Materials Project"}, "values": {"host_band_gap_eV": 1.31, "stable_charges": [1, 0], "transition_levels": [{"charges": "+1/0", "above_valence_band_eV": 0.46, "below_conduction_band_eV": 0.85}]}, "ground_state": {"method": "r²SCAN", "program": "our DFT code", "energy_above_hull_meV_per_atom": 11, "magnetic_order": "none"}, "notes_on_the_results": {"notes": ["As the Fermi level rises through the gap, the defect's charge goes from +1 to 0. (+1/0) lies 0.46 eV above the valence-band top and 0.85 eV below the conduction-band bottom. No negative state was found to be stable in the gap.", "Counting from the valence-band top, the study from r²SCAN's energies, in the same gap, has (+1/0) at 0.61 eV.", "At a charge of +1, with two unpaired electrons and 84% of the atoms' spin on one Ni, it has 4 Se at 2.40 to 2.44 Å, where Cu had 4 Se at 2.43 Å. At a charge of 0, with one unpaired electron and 95% of the atoms' spin on one Ni, it has 4 Se at 2.40 Å, where Cu had 4 Se at 2.43 Å.", "In HSE06 some of the charge is in a band at a charge of +3, so that state is left out."]}, "run_times": {"this_property": ["Our DFT code, r²SCAN single point (8 atoms, 4×4×4 k-mesh): 13 s on 4 vCPUs (Intel Xeon).", "Our DFT code, HSE06 single point with band energies (8 atoms, 75 k-points, bands at 1 k-point): 63 s on 16 vCPUs (Intel Xeon).", "Our DFT code, r²SCAN single point with band energies (8 atoms, 5×5×5 k-mesh, bands at 4 k-points): 13 s on 4 vCPUs (Intel Xeon).", "Our DFT code, r²SCAN DFPT Γ-point phonons, permittivity and Born charges with their ground state (8 atoms, 200 k-points, further k-points of its own for the field's response): 2.5 min on 16 vCPUs (AMD EPYC).", "pydefect, finite-size charge corrections, 28 runs: 1 to 3 s each on 4 vCPUs, summing to 60 s.", "Its runs, timed or not, include those on the perfect crystal, and the semilocal search for the defect's structures."]}}